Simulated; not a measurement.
{"formula": "SrBiO3", "space_group": "P2_1/c", "property": "point defect", "of": {"defect": "Cl on O's site", "site": ["O", "4e", 0.3419, 0.0417, 0.2376]}, "method": {"name": "DD-RSH-CAM supercell at one k-point, with the atoms held where r²SCAN left them after a search in PBEsol, and corrected for its size", "program": "VASP 6.6.1, with our DFT code for the band gap and the permittivities, and pydefect 0.10.1 for the correction", "known_error": "Seventeen donors' levels were 0.19 eV from measured ones on average, but the six deeper than 0.1 eV were 0.4 off and the worst 1.7."}, "notes": ["Only the nearest neighbours are listed, so longer bonds may be left out.", "In our tests on nine oxides of Zn, Cd or main-group metals, DD-RSH-CAM's gap was always wider than the measured one, by 0.7 eV on average. So this gap may be too wide, and levels may lie nearer one edge or both than is given.", "The remaining notes are on the crystal's structure and ground state.", "With spin–orbit coupling a gap in r²SCAN is usually too narrow, so it needn't be nearer the real one than the gap without."], "caution": "Some of these results are doubtful; see the notes after them.", "structure": {"cell": {"a": 5.947, "b": 6.128, "c": 10.363, "beta": 124.94}, "sites": [["Sr", "4e", 0.2366, 0.0502, 0.7507], ["Bi", "2a", 0, 0, 0], ["Bi", "2d", 0.5, 0, 0.5], ["O", "4e", 0.1298, 0.2154, 0.4413], ["O", "4e", 0.2345, 0.6932, 0.4476], ["O", "4e", 0.3419, 0.0417, 0.2376]], "relaxed_in": "r²SCAN", "starting_structure": "a measured one from the Crystallography Open Database"}, "values": {"host_band_gap_eV": 1.52, "stable_charges": null, "transition_levels": [{"charges": "+1/-1", "above_valence_band_eV": null, "below_conduction_band_eV": null}]}, "ground_state": {"method": "r²SCAN", "program": "our DFT code", "energy_above_hull_meV_per_atom": 0, "magnetic_order": "none"}, "notes_on_the_results": {"notes": ["Charges from +1 to −1 were calculated, in a supercell of 80 atoms whose images lie 11.9 Å apart. There, at one mean-value k-point, away from Γ, VASP relaxed eleven defect structures with PBEsol, and then, with r²SCAN, the best at each charge that the defect held. A relaxation stops, often at its first step in the second functional, once it is predicted to gain under 4 meV more in the first or 8 meV in the second, and that gain is counted. One that runs out of steps may have up to 50 meV left. The size correction (after Kumagai and Oba) uses a static permittivity of 26 to 37 by axis. Of three sites it is on the one that is lowest at a charge of +1, by 0.05 and 0.22 eV in PBEsol. Its other charges were started only there, and on another site its levels may differ.", "VASP then ran DD-RSH-CAM on two of the defect's structures and on the perfect cell, with the atoms held. Those are the states that were stable in r²SCAN or might become so, and the hybrid hasn't tested any other charge. The valence-band top is the perfect cell's highest level, moved by r²SCAN's step from its k-point to the true top, and the gap of 1.5 eV is DD-RSH-CAM's by our DFT code. These values leave out spin–orbit coupling, which narrows the ground state's gap by 0.10 eV. DD-RSH-CAM's share of exact exchange falls from 100% at short range to 14% at long range, which is the inverse of the crystal's electronic permittivity, and is half way between at 0.4 Å.", "As the Fermi level rises through the gap, the defect's charge seems to go from +1 to −1. (+1/−1) isn't settled: at a charge of 0, not every starting structure settled in the search for a distortion that traps its electron. Whatever that state's energy, the charges +1 and −1 cross 1.02 eV above the valence-band top and 0.49 eV below the conduction-band bottom, so the donor level is at least that deep. The charge of −1 may not be stable at all, since the state at a charge of 0 may lie lower.", "Counting from the valence-band top, the study from r²SCAN's energies, in HSE06's gap of 1.2 eV, has (+1/−1) unsettled at 0.89 eV.", "At a charge of +1, it has 2 Bi at 2.60 to 2.71 Å, 2 Sr at 2.70 to 2.91 Å and 1 O at 3.12 Å, where O had 2 Bi at 2.13 to 2.33 Å, 2 Sr at 2.50 to 2.60 Å and 1 O at 2.97 Å, and lies 0.3 Å off the site. At a charge of −1, it has 2 Sr at 2.63 to 2.82 Å, 2 Bi at 2.74 Å and 3 O at 3.03 to 3.18 Å, where O had 2 Bi at 2.13 to 2.33 Å, 2 Sr at 2.50 to 2.60 Å and 2 O at 2.97 to 3.20 Å, and lies 0.7 Å off the site.", "Not every starting structure settled in the search for a distortion that traps an electron at a charge of +1, so a lower state at a charge of 0 may have been missed.", "The remaining notes are on the crystal's structure and ground state.", "Learned potentials relaxed some other structures of this formula and put them higher, and DFT didn't calculate them, so one may still be lower.", "At its size, the gap in r²SCAN is typically 20 to 40% too narrow, by our tests, and can be under half the real one."]}, "run_times": {"this_property": ["Our DFT code, r²SCAN DFPT permittivity and Born charges with their ground state (20 atoms, 72 k-points, further k-points of its own for the field's response): 1.9 min on 16 vCPUs (AMD EPYC).", "Our DFT code, RPA@r²SCAN dielectric matrix at one q-point with its ground state (20 atoms, 2 k-points, 1,292 empty bands, 150 eV screening cutoff): 31 s on 16 vCPUs (AMD EPYC).", "Our DFT code, DD-RSH-CAM single point (20 atoms, 60 k-points): 3.2 min on 16 vCPUs (AMD EPYC).", "Our DFT code, DD-RSH-CAM's screened stand-in single point with band energies (20 atoms, 60 k-points, bands at 6 k-points): 6.0 min on 16 vCPUs (AMD EPYC).", "Our DFT code, r²SCAN single point (20 atoms, 126 k-points): 7 s on 16 vCPUs (AMD EPYC).", "Our DFT code, HSE06 single point with band energies (20 atoms, 60 k-points, bands at 6 k-points): 3.0 min on 16 vCPUs (AMD EPYC).", "Our DFT code, r²SCAN single point with band energies (20 atoms, 75 k-points, bands at 4 k-points): 14 s on 4 vCPUs (AMD EPYC).", "Our DFT code, r²SCAN DFPT Γ-point phonons, permittivity and Born charges with their ground state (20 atoms, 72 k-points, further k-points of its own for the field's response): 92 s on 16 vCPUs (AMD EPYC).", "pydefect, finite-size charge corrections, 12 runs: 2 to 4 s each on 4 vCPUs (AMD EPYC), summing to 34 s.", "Its runs, timed or not, include those on the perfect crystal, and the semilocal search for the defect's structures."]}}